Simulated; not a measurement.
{"formula": "Ag3MgF6", "space_group": "P2_1/c", "property": "refractive index and optical absorption", "method": {"name": "r²SCAN by independent particles, moved to HSE06's gap, without excitons, local fields, phonons or spin–orbit coupling", "program": "dft", "known_error": "We have no test on magnets, and in our tests on 54 other crystals with direct gaps over 1.2 eV, it missed the refractive index measured below the gap by 3% on average."}, "notes": ["The onsets share the error of HSE06's gap. We have no test on such magnets, and in our tests on 44 magnetic insulators of 3d metals HSE06 missed the measured gap by 0.7 eV on average.", "Coordinates of k are in the reciprocal axes of the conventional cell.", "The remaining notes are on the crystal's structure and ground state.", "r²SCAN can choose the wrong magnetic order, or give one to a crystal that really has none."], "caution": "Some of these results are doubtful; see the notes after them.", "values": {"refractive_index_at_long_wavelengths": 1.99, "electronic_permittivity": 3.96, "refractive_index_at_589_nm": 1.69, "refractive_index_at_589_nm_by_polarisation": {"at 54° from a": 1.7, "along b": 1.77, "at 25° from c": 1.65}, "birefringence_at_long_wavelengths": 0.425, "birefringence_at_589_nm": 0.116, "abbe_number": null, "onset_of_direct_absorption_at_1_per_μm_eV": 1.66, "onset_above_band_gap_eV": 0.06, "onset_of_direct_absorption_at_10_per_μm_eV": 1.67, "direct_absorption_at_589_nm_per_μm": 26, "efficiency_of_an_ideal_solar_cell_0.5_μm_thick_by_direct_absorption_percent": 25.7}, "structure": {"cell": {"a": 5.428, "b": 5.624, "c": 10.036, "beta": 119.5}, "sites": [["Ag", "2a", 0, 0, 0], ["Ag", "4e", 0.2674, 0.0531, 0.7569], ["Mg", "2d", 0.5, 0, 0.5], ["F", "4e", 0.1897, 0.0346, 0.2897], ["F", "4e", 0.2644, 0.697, 0.0611], ["F", "4e", 0.3717, 0.2076, 0.0625]], "relaxed_in": "r²SCAN", "starting_structure": "a calculated one from the Alexandria database"}, "ground_state": {"method": "r²SCAN", "program": "dft", "energy_above_hull_meV_per_atom": 28, "magnetic_order": "ferromagnetic", "kind_of_order_is_decided_in_this_method": false}, "notes_on_the_results": {"notes": ["Every transition is moved up by 1.30 eV, which makes the least direct gap 1.66 eV, as in HSE06. The band gap in HSE06 is 1.60 eV, and without phonons nothing is absorbed between the two.", "The transition across r²SCAN's least direct gap, at a point near k = (0.31, 0.38, −0.35), is weak: its Kane energy 2|p|²/m is 0.02 eV, as a mean over polarisations. Several states lie at each end, and the Kane energy is summed over those at one end. No transition at that point up to 3.0 eV higher has a mean Kane energy of 1 eV. But absorption is strong just above that gap, so the transition across the least direct gap doesn't describe the edge.", "Up to 9 eV, the mean ε₂, smoothed, has peaks of 6.6 at 1.8 eV and 1.2 at 5.1 eV.", "Light of 589 nm lies above the direct gap, so the index there is the real part of a complex one, which we haven't tested and which can change fast with the wavelength. The mean index doesn't rise from 656 nm to 486, where it is 1.66 and 1.18, so it has no Abbe number.", "Sunlight (AM1.5G) offers 25.5 mA/cm² above the band gap of 1.60 eV, of which a film 500 nm thick on a mirror, with no reflection at its front, absorbs 21.5 by direct transitions. With only the radiative loss of a perfect absorber with that gap, a film's efficiency would be 25.7%. That is as uncertain as the absorption near the edge.", "The shift exceeds the gap that it corrects, so the strength of the absorption near the edge is uncertain. Where that absorption is strong, the index is uncertain too, even at long wavelengths. In a magnet one shift for all transitions is crude, and those within an ion's own shell, which colour many such crystals, are missing.", "The remaining notes are on the crystal's structure and ground state.", "The magnetic order is undecided, since the lowest states are too close to rank with confidence.", "The gap depends on the order: in r²SCAN and on the same k-points, another state, with opposed spins and no net moment, has a gap that is 0.07 eV wider.", "Without a U, the gap in r²SCAN of a compound with moments on an open d shell can be several times too narrow."]}, "run_times": {"this_property": ["HSE06 single point with band energies (20 atoms, 24 k-points, bands at 8 k-points, spin-polarised): 71 s on 16 vCPUs (AMD EPYC).", "r²SCAN single point with independent-particle optics, 2 runs (20 atoms, 160 k-points, spin-polarised): 61 s (1 k-point for the optics, 24 empty bands) and 12 min (59 empty bands) on 16 vCPUs (AMD EPYC).", "Together these used 3.8 vCPU-hours."]}}